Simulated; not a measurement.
{"formula": "RbHoBr4", "space_group": "C2/c", "property": "electric field gradients and quadrupole couplings", "method": {"name": "r²SCAN+rVV10", "program": "our DFT code", "known_error": "In our tests on 74 crystals, 83 quadrupole couplings of various elements lay typically 10% from the measured ones, and within 25% four times in five, though small ones can be far off."}, "notes": ["The gradients are for atoms at rest. Vzz is the tensor's principal value of largest size. A coupling is the size of eQVzz/h, for the isotope's tabulated quadrupole moment Q (Stone, IAEA, INDC(NDS)-0833, 2021). A site's number counts its element's sites in the structure's order.", "Any hyperfine field from the 4f moments of Ho is left out.", "The remaining notes are on the crystal's structure and ground state.", "Ho is calculated as trivalent, with its 4f electrons held in the core, so their moment and levels are left out. Its PAW file is pslibrary's, regenerated with an added f projector that was set by agreement with VASP.", "The gap in r²SCAN+rVV10 is usually too narrow, but the 4f levels that are left out, above all Pr's and Tb's, can really lie inside a wide gap, and make the real one narrower still."], "caution": "Some of these results are doubtful; see the notes after them.", "structure": {"cell": {"a": 10.585, "b": 15.143, "c": 7.138, "beta": 113.47}, "sites": [["Rb", "4e", 0, 0.2725, 0.25], ["Ho", "4e", 0, 0.9271, 0.25], ["Br", "8f", 0.1557, 0.0648, 0.173], ["Br", "8f", 0.178, 0.1938, 0.721]], "relaxed_in": "r²SCAN+rVV10", "starting_structure": "a calculated one from the Alexandria database"}, "values": {"sites": {"Rb": {"Vzz_1e21_V_per_m2": 3.49, "asymmetry": 0.81, "isotope": "87Rb", "quadrupole_coupling_size_MHz": 11.3, "highest_NQR_line_MHz": 6.23}, "Ho": {"Vzz_1e21_V_per_m2": null}, "Br1": {"Vzz_1e21_V_per_m2": -8.45, "asymmetry": 0.37, "Vzz_axis": "at 89° to its shortest bond (to Ho)", "isotope": "79Br", "quadrupole_coupling_size_MHz": 63.1, "highest_NQR_line_MHz": 32.2}, "Br2": {"Vzz_1e21_V_per_m2": 8.41, "asymmetry": 0.41, "Vzz_axis": "towards a neighbouring Ho", "isotope": "79Br", "quadrupole_coupling_size_MHz": 62.8, "highest_NQR_line_MHz": 32.2}}}, "ground_state": {"method": "r²SCAN+rVV10", "program": "our DFT code", "energy_above_hull_meV_per_atom": 56, "magnetic_order_without_4f_moments": "none"}, "notes_on_the_results": {"notes": ["In 10²¹ V/m², Vzz comes out as +4.91 (asymmetry 0.36) at Ho. That isn't given as a value, since the 4f electrons are frozen as a round shell, which leaves out their own gradient.", "By Löwdin's projections, Br1's p orbital along the axis of Vzz holds 1.87 electrons, and the two across it 1.78 each on average; Br2's p orbital along the axis of Vzz holds 1.78 electrons, and the two across it 1.88 each on average. These counts move charge from anions to cations, so they compare only between sites with like neighbours, and to about 0.03 electron. In our tests an imbalance of under 0.2 electron followed the gradient poorly.", "Where the asymmetry is near 1, Vzz's sign and axis say little.", "The remaining notes are on the crystal's structure and ground state.", "The crystal's relaxation moved far from the starting structure."]}, "run_times": {"this_property": ["Our DFT code, r²SCAN+rVV10 single point with electric field gradients (12 atoms, 80 k-points): 14 s on 16 vCPUs (Intel Xeon).", "Our DFT code, r²SCAN+rVV10 single point (12 atoms, 80 k-points): 14 s on 16 vCPUs (Intel Xeon).", "Together these used 7.5 vCPU-minutes."]}}